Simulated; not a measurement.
{"formula": "CsH", "space_group": "Fm-3m", "property": "orbital make-up of the electronic states", "method": {"name": "r²SCAN+rVV10, with Löwdin's projections of the states", "program": "our DFT code", "known_error": "In our tests on 61 crystals, our DFT code and VASP agreed within 0.05 eV on a centre and 1 point on a share nine times in ten, but another choice of orbitals often changes a share by 10 to 60% of itself, and typically moves a centre by 0.1 eV, or by 0.3 for an early metal's d and 0.7 for a metal's p."}, "notes": ["Our DFT code projects the states on free atoms' orbitals, made orthogonal by Löwdin's method, and our own script averages over energy, so counts and shares are approximate.", "A shell's centre is the mean energy of the middle 80% of its filled states, over all its element's atoms, and its marks are the means around their 10% and 90% points. Its count includes its share of the bonds, so a formally empty shell has one too.", "Energies are from the valence-band top, and states are counted down to −12 eV, or −17 for Cs 5p. A shell may have gaps between its marks, so its centre is a mean and needn't be a level. Weight in a distant band can pull a mark far out, and the centre too.", "The shares of the highest filled and the lowest empty state are means over any states that are degenerate with them. Those within 0.3 eV can differ, since a flatter band nearby can outweigh that state.", "The empty d shell of Cs isn't projected on, so the other atoms' shares take in part of that weight.", "These states are calculated without spin–orbit coupling, which would split Cs 5p.", "The remaining notes are on the crystal's structure and ground state.", "A real form can lie above another if it is made at high pressure or temperature. DFT can also misrank two forms, as r²SCAN puts rutile above anatase, and hcp Co above bcc.", "The gap in r²SCAN+rVV10 is typically 20 to 30% too narrow, by our tests."], "caution": "Some of these results are doubtful; see the notes after them.", "values": {"filled_shells": {"Cs 5p": {"electrons_per_atom": 6.0, "centre_eV": -8.45, "lower_mark_eV": -8.9, "upper_mark_eV": -8.2}, "H 1s": {"electrons_per_atom": 1.6, "centre_eV": -0.69, "lower_mark_eV": -1.4, "upper_mark_eV": -0.3}}, "shares_within_0.3_eV_of_the_valence_band_top_percent": {"H 1s": 87, "the rest": 13}, "shares_within_0.3_eV_of_the_conduction_band_bottom_percent": {"H 1s": 3, "the rest": 97}, "shares_of_the_highest_filled_state_percent": {"H 1s": 93, "the rest": 7}, "shares_of_the_lowest_empty_state_percent": {"the rest": 100}}, "structure": {"cell": {"a": 6.288}, "sites": [["Cs", "4a", 0, 0, 0], ["H", "4b", 0.5, 0.5, 0.5]], "relaxed_in": "r²SCAN+rVV10", "starting_structure": "a measured one from the Crystallography Open Database"}, "ground_state": {"method": "r²SCAN+rVV10", "program": "our DFT code", "energy_above_hull_meV_per_atom": 6, "magnetic_order": "none"}, "notes_on_the_results": {"notes": ["The highest energy at which Cs 5p holds most of the states is −8.10 eV, and the next band begins 6.35 eV above that.", "The rest of the states lies in shells that aren't named, such as most elements' outer s, or in no orbital, as between the atoms. At the conduction-band bottom it is so large that the named shells are a poor description. Most metals' empty p shells aren't projected on, so their neighbours' counts and shares take in part of that weight.", "The remaining notes are on the crystal's structure and ground state.", "The crystal lies 6 meV per atom above another structure of this formula, one from the Materials Project in space group Pm-3m."]}, "run_times": {"this_property": ["Our DFT code, r²SCAN+rVV10 single point with density of states (2 atoms, 7×7×7 k-mesh, 15×15×15 k-mesh for the density of states): 5 s on 4 vCPUs (AMD EPYC)."]}}